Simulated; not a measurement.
{"formula": "Y8SiAs4S3", "space_group": "R-3m", "property": "orbital make-up of the electronic states", "method": {"name": "r²SCAN, with Löwdin's projections of the states", "program": "our DFT code", "known_error": "In our tests on 61 crystals, our DFT code and VASP agreed within 0.05 eV on a centre and 1 point on a share nine times in ten, but another choice of orbitals often changes a share by 10 to 60% of itself, and typically moves a centre by 0.1 eV, or by 0.3 for an early metal's d and 0.7 for a metal's p."}, "notes": ["Our DFT code projects the states on free atoms' orbitals, made orthogonal by Löwdin's method, and our own script averages over energy, so counts and shares are approximate.", "A shell's centre is the mean energy of the middle 80% of its filled states, over all its element's atoms, and its marks are the means around their 10% and 90% points. Its count includes its share of the bonds, so a formally empty shell has one too.", "Energies are from the Fermi level, and states are counted down to −17 eV. A shell may have gaps between its marks, so its centre is a mean and needn't be a level. Weight in a distant band can pull a mark far out, and the centre too.", "Densities of states are of both spins, and are converged to about 5%, except beside narrow peaks and in dips. Those at the Fermi level are averaged over about 0.1 eV, so beside a steep edge they take in its tail.", "The rest of the states lies in shells that aren't named, such as most elements' outer s, or in no orbital, as between the atoms. Most metals' empty p shells aren't projected on, so their neighbours' counts and shares take in part of that weight.", "The d shell of Y is wide enough to take in part of the neighbours' states, so its weight in the filled states and at the Fermi level can be too high."], "structure": {"cell": {"a": 8.109, "c": 19.811}, "sites": [["Y", "6c", 0, 0, 0.249], ["Y", "18h", 0.1651, 0.8349, 0.0826], ["Si", "3a", 0, 0, 0], ["As", "3b", 0, 0, 0.5], ["As", "9d", 0.5, 0, 0.5], ["S", "9e", 0.5, 0, 0]], "relaxed_in": "r²SCAN", "starting_structure": "a calculated one from the Alexandria database"}, "values": {"filled_shells": {"Y 4d": {"electrons_per_atom": 2.0, "centre_eV": null, "lower_mark_eV": null, "upper_mark_eV": -0.9}, "Si 3p": {"electrons_per_atom": 3.3, "centre_eV": -1.84, "lower_mark_eV": -3.6, "upper_mark_eV": -1.1}, "As 4s": {"electrons_per_atom": 1.5, "centre_eV": -11.17, "lower_mark_eV": -11.5, "upper_mark_eV": -10.6}, "As 4p": {"electrons_per_atom": 4.0, "centre_eV": -3.05, "lower_mark_eV": -4.3, "upper_mark_eV": -2.1}, "S 3p": {"electrons_per_atom": 4.7, "centre_eV": -5.0, "lower_mark_eV": -5.7, "upper_mark_eV": -3.7}}, "states_at_the_fermi_level_per_eV_per_atom": 0.22, "mean_states_per_eV_per_atom_in_ranges_from_the_fermi_level": {"−1.5 to 0 eV": 0.2, "−0.3 to 0 eV": 0.19, "0 to 0.3 eV": 0.28, "0 to 1.5 eV": 0.4}, "shares_at_the_fermi_level_percent": {"Y 4d": 79, "As 4p": 8, "Si 3p": 4, "S 3p": 4, "the rest": 5}, "states_at_the_fermi_level_per_eV_per_atom_of_its_element": {"Y 4d": 0.34, "Si 3p": 0.14, "As 4s": 0.002, "As 4p": 0.07, "S 3p": 0.043}}, "ground_state": {"method": "r²SCAN", "program": "our DFT code", "energy_above_hull_meV_per_atom": 11, "magnetic_order": "none"}, "notes_on_the_results": {"notes": ["Part of Y 4d lies far down, among the s bands, which pull its lower mark down to −9.5 eV, and can pull its centre too, which comes out at −3.53 eV, so neither is given as a value.", "Within 1.5 eV of the Fermi level the density of states, per eV and atom and averaged over about 0.1 eV, is highest (0.59) at the upper end of that range. Within 1.5 eV of the Fermi level it is lowest (0.053) at −0.90 eV."]}, "run_times": {"this_property": ["Our DFT code, r²SCAN single point with density of states (16 atoms, 6×6×6 k-mesh, 10×10×10 k-mesh for the density of states): 38 s on 16 vCPUs (AMD EPYC)."]}}